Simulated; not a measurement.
{"formula": "LaYCu2O2Se2", "space_group": "P4mm", "property": "elastic stiffness", "method": {"name": "r²SCAN, from the stresses under strains of about 1% with the atoms relaxed, at 0 K", "program": "dft", "known_error": "In our tests of r²SCAN on semiconductors and insulators without moments, the bulk modulus was typically 6% from the measured one (167 crystals), and the shear modulus 4%, mostly too high (57)."}, "notes": ["The constants are the independent ones, in Voigt's notation, with x along a and y in the plane of a and b.", "The first three moduli are a polycrystal's, as Hill's means of Reuss's and Voigt's bounds, and they give the sound speeds and the Debye temperature. The hydrostatic bulk modulus is a single crystal's, in the limit of zero pressure. The minimum conductivity is Cahill's estimate of what vibrations alone would carry in the same solid fully disordered, at high temperature, and isn't the crystal's.", "An elastically stable crystal can still have unstable vibrations.", "The remaining notes are on the crystal's structure and ground state.", "r²SCAN binds monovalent Cu in oxides too weakly against divalent Cu and the metal, by about 0.1 eV for each Cu atom in our test against measurement. So it makes Cu₂O unstable against CuO and Cu, though the real one is stable.", "r²SCAN puts Cu's and Ag's filled d levels too high, so such a compound's gap is typically 0.6 to 1.1 eV too narrow, and can close."], "structure": {"cell": {"a": 3.966, "c": 8.777}, "sites": [["La", "1a", 0, 0, 0], ["Y", "1b", 0.5, 0.5, 0.2681], ["Cu", "2c", 0.5, 0, 0.6329], ["O", "2c", 0.5, 0, 0.1476], ["Se", "1a", 0, 0, 0.461], ["Se", "1b", 0.5, 0.5, 0.8084]], "relaxed_in": "r²SCAN", "starting_structure": "a calculated one from the Open Quantum Materials Database"}, "values": {"bulk_modulus_GPa": 85.9, "shear_modulus_GPa": 32.4, "young_modulus_GPa": 86.4, "poisson_ratio": 0.33, "elastically_stable": true, "elastic_constants_GPa": {"C11": 178, "C12": 48.2, "C13": 58.2, "C33": 106, "C44": 18.6, "C66": 45.5}, "density_g_per_cm3": 6.55, "hydrostatic_bulk_modulus_GPa": 83.9, "bulk_modulus_bounds_GPa": [83.9, 87.9], "shear_modulus_bounds_GPa": [28.5, 36.4], "universal_anisotropy_index": 1.4, "bulk_over_shear_modulus": 2.65, "young_moduli_along_x_y_z_GPa": [144, 144, 76.5], "linear_compressibilities_along_x_y_z_per_TPa": [2.79, 2.79, 6.34], "longitudinal_sound_speed_km_per_s": 4.44, "transverse_sound_speed_km_per_s": 2.22, "mean_sound_speed_km_per_s": 2.5, "debye_temperature_K": 287, "minimum_lattice_thermal_conductivity_W_per_m_K": 0.74}, "ground_state": {"method": "r²SCAN", "program": "dft", "energy_above_hull_meV_per_atom": 19, "magnetic_order": "none"}, "run_times": {"this_property": ["r²SCAN relaxation in a fixed cell for the elastic constants (8 atoms, 128 k-points, 5 steps): 17 s on 16 vCPUs (AMD EPYC).", "r²SCAN relaxation in a fixed cell for the elastic constants, 4 runs (8 atoms, 128 k-points): from 18 s (3 steps) to 73 s (5 steps) on 4 vCPUs (AMD EPYC), summing to 3.2 min.", "Together these used 18 vCPU-minutes."]}}